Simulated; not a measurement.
{"formula": "CoZrSbO6", "space_group": "P4_2nm", "property": "band gap", "method": {"name": "HSE06, without phonons or spin–orbit coupling, but for the values that name the coupling", "program": "dft", "known_error": "In our tests on 44 magnetic insulators of 3d metals, HSE06 missed the measured gap, mostly an edge of absorption, by 0.7 eV on average, and was usually too wide."}, "notes": ["Whether the gap is direct is judged in the zone of the magnetic cell, which is twice as large as the crystal's primitive cell and folds its bands.", "Excitations within a partly filled d shell can absorb light far below this gap.", "That is with the moments along c, and is only an estimate, since a magnet's band edges may be other states in the two methods.", "The remaining notes are on the crystal's structure and ground state.", "r²SCAN+U can choose the wrong magnetic order, or give one to a crystal that really has none."], "structure": {"cell": {"a": 4.704, "c": 9.405}, "sites": [["Co", "2a", 0, 0, 0], ["Zr", "2a", 0, 0, 0.3307], ["Sb", "2a", 0, 0, 0.6681], ["O", "4c", 0.1878, 0.1878, 0.832], ["O", "4c", 0.2008, 0.2008, 0.5089], ["O", "4c", 0.2029, 0.2029, 0.1654]], "relaxed_in": "r²SCAN+U (U = 2.3 eV on Co)", "starting_structure": "a calculated one from the Alexandria database"}, "values": {"band_gap_eV": 2.7, "gap_type": "indirect", "least_direct_gap_eV": 2.82, "band_gap_with_spin_orbit_eV": 2.69, "sizes_of_the_largest_moments_within_atomic_spheres_μB": {"Co": 3.15, "O": 0.11}}, "ground_state": {"method": "r²SCAN+U", "program": "dft", "energy_above_hull_meV_per_atom": 79, "band_gap_eV": 1.46, "band_gap_with_spin_orbit_eV": 1.45, "magnetic_order": "antiferromagnetic", "kind_of_order_is_decided_in_this_method": false}, "notes_on_the_results": {"notes": ["The gap with spin–orbit coupling is HSE06's, less the 0.01 eV that the coupling takes from the gap in r²SCAN+U on this structure."]}, "run_times": {"this_property": ["HSE06 single point with band energies (36 atoms, 45 k-points, bands at 8 k-points, spin-polarised): 3.8 min on 32 vCPUs (AMD EPYC)."]}}